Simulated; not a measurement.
{"reaction": "MoCl4(NCMe)2 + SiH4 → MoHCl3(NCMe)2 + SiH3Cl", "what": "Exchange of Cl in bis(acetonitrile)tetrachloromolybdenum with SiH4, giving the hydride and SiH3–Cl, in the gas", "ligands": {"NCMe": "acetonitrile"}, "about": "Each species is calculated as one uncharged molecule in vacuum, in its lowest form found, whatever its form in a real solid, liquid or vapour. Molecules are chosen to fill series, and some have never been made.", "series": ["Exchange of Cl in MoCl4Z2 (Z neutral) with SiH4, giving the hydride and SiH3–Cl, in the gas", "Exchange of Cl in MoCl4(NCMe)2 with a co-reactant, in the gas"], "method": {"program": "The DFT code, in Gaussian basis sets, with all electrons and scalar relativity (X2C).", "structures": "Shapes, conformers and spins were searched with the learned potential OrbMol-v2. The lowest few of each spin were then relaxed in PBE0-D3(BJ), which also gave the harmonic vibrations. That used x2c-TZVPPall on C and H, and the energies' basis on other atoms.", "energies": "Single points on those structures, each with a search for lower electronic states, in x2c-TZVPPall (quadruple zeta from K on) with added diffuse functions, and with no counterpoise correction. Open shells are unrestricted, and so is a singlet where that lowers it. Each species has the spin that is lowest in ωB97M-V, which is the main method. ωB97M(2) is a double hybrid. Its second-order term can fail badly for a partly filled d shell, above all in the first row.", "CCSD(T)": "On restricted Hartree–Fock orbitals, in x2c-TZVPPall, plus MP2's change on going to x2c-QZVPPall with added diffuse functions. Hf to Hg instead have cc-pwCVTZ-PP and cc-pwCVQZ-PP, with core potentials. The valence is correlated, with any shells just under it, and the rest is frozen. It isn't extrapolated to a complete basis.", "thermal_terms": "An ideal gas at 1 bar, of rigid rotors with PBE0-D3(BJ)'s unscaled harmonic vibrations. The entropy of modes under about 100 cm⁻¹ is damped by Grimme's formula. Only one conformer counts, so entropies and free energies of floppy molecules are rough. All the methods share these terms, and the spin–orbit shift.", "charges_and_bond_orders": "Intrinsic charges and spin populations come from the DFT code's own form of intrinsic atomic orbitals, and bond orders are Wiberg–Mayer indices in similar orbitals.", "spin_orbit_coupling": "Its shift is that of self-consistent two-component PBE0, in a triple-zeta basis with spin–orbit core potentials on heavy atoms. A light degenerate radical has its first-order lowering instead, and a free F, Cl or Br atom has its hydride's shift plus that lowering (an atom's from the DFT code's built-in PBE atom)."}, "check_against_measurements": "This reaction counts as unchecked, as the check had too few cases like it. On 30 measured exchange enthalpies (nearly all the mean, per ligand, of replacing all of a centre's halides, methyls or hydrides with HF or water), ωB97M-V is off by a mean of 5 kJ/mol (11%), and passes the marks that were set beforehand.", "check_of_the_search": "Of 139 random reactions that were searched again, with 2.5 times the effort and other random starts, 0 of 263 species and 2 of 32 saddles came out over 4 kJ/mol lower. The largest fall in a barrier was 41 kJ/mol (13%). The reaction enthalpies moved by a mean of 0.1 kJ/mol (0.04%). That leaves out 1 whose repeat hadn't ended.", "products_less_reactants": {"enthalpy_at_298_K_kJ_per_mol": {"ωB97M-V": 18.4, "PBE0-D3(BJ)": 26.5, "r²SCAN-D4": 35.3, "ωB97M(2)": 28.5, "CCSD(T)": 19.6}, "agreement": "The 5 values agree on its sign. They span 17 kJ/mol, or 92% of ωB97M-V's.", "its_parts_kJ_per_mol": {"ωB97M-V electronic energy": 18.3, "spin–orbit shift": 0.2, "PBE0-D3(BJ) zero-point energy": 2.6, "heating to 298 K": -2.7}, "PBE0-D3(BJ)_entropy_at_298_K_J_per_mol_K": 32, "ωB97M-V_Gibbs_energy_at_1_bar_kJ_per_mol": {"298 K": 9, "500 K": 3, "700 K": -4}, "D3(BJ)_dispersion's_part_of_PBE0's_value_kJ_per_mol": 5.9}, "barrier": {"path": "One step, in the reactant's spin, in which one molecule of silane passes a hydrogen to the centre and takes the ligand, through a four-membered ring. No other mechanism was searched, and one may be faster. Oxidative addition followed by reductive elimination, a common path on a centre with d electrons to spare, wasn't searched.", "no_result": "The learned potential OrbMol-v2 found a saddle point, but neither PBE0-D3(BJ) nor ωB97M-V gave one from it that joins these reactants and products. That doesn't show that there is none."}, "species": [{"species": "MoCl4(NCMe)2", "name": "bis(acetonitrile)tetrachloromolybdenum", "formula": "C4H6Cl4MoN2", "spin": "triplet", "⟨S²⟩_in_ωB97M-V": 2.012, "spins_tried": ["singlet", "triplet"], "electronic_energies_of_other_low_spins_over_this_one_kJ_per_mol": {"broken-symmetry singlet (a mixture of spins, with ⟨S²⟩ = 1.00 in ωB97M-V)": {"ωB97M-V": 31.8, "PBE0-D3(BJ)": 30.2, "r²SCAN-D4": 30.9, "ωB97M(2)": 29.2}}, "starts_relaxed": {"by the learned potential": 66, "by DFT, until clearly higher": 5}, "in_PBE0-D3(BJ)": {"bonds_to_the_centre": [{"ligand": "Cl", "count": 4, "distances_Å": {"Mo–Cl": 2.331}, "bond_order": 0.79, "relaxed_force_constant_N_per_m": 174, "ligand's_intrinsic_charge_e": -0.41}, {"ligand": "NCMe", "count": 2, "distances_Å": {"Mo–N": 2.105}, "bond_order": 0.46, "relaxed_force_constant_N_per_m": 145, "ligand's_intrinsic_charge_e": 0.21}], "angles_degrees": {"Cl–Mo–Cl": [90, 180], "Cl–Mo–N": [90], "N–Mo–N": [180]}, "centre's_charge_e": {"intrinsic": 1.22, "Bader": 2.09}, "centre's_intrinsic_spin_population": 1.7, "dipole_moment_D": 0.08, "highest_filled_level_eV": -6.38, "orbital_gap_eV": 2.9, "zero_point_energy_kJ_per_mol": 261.7, "entropy_at_298_K_J_per_mol_K": 558, "strongest_harmonic_infrared_bands_[cm⁻¹,km/mol]": [[120, 18], [365, 398], [446, 26], [1455, 51], [2433, 69]], "atoms_Å": "Mo 0.000 0.000 0.000; Cl -1.909 1.215 -0.559; Cl -1.332 -1.813 0.607; Cl 1.330 1.815 -0.608; Cl 1.911 -1.213 0.558; C 0.249 -1.620 -4.391; C 0.170 -1.125 -3.041; N 0.108 -0.733 -1.970; H -0.042 -2.670 -4.414; H 1.272 -1.520 -4.758; H -0.421 -1.045 -5.032; C -0.222 1.665 4.376; C -0.158 1.150 3.033; N -0.105 0.742 1.968; H 0.780 1.931 4.714; H -0.638 0.906 5.040; H -0.858 2.551 4.399"}}, {"species": "SiH4", "name": "silane", "formula": "H4Si", "smiles": "[SiH4]", "spin": "singlet"}, {"species": "MoHCl3(NCMe)2", "name": "bis(acetonitrile)trichlorohydridomolybdenum", "formula": "C4H7Cl3MoN2", "spin": "triplet", "⟨S²⟩_in_ωB97M-V": 2.015, "spins_tried": ["singlet", "triplet"], "electronic_energies_of_other_low_spins_over_this_one_kJ_per_mol": {"broken-symmetry singlet (a mixture of spins, with ⟨S²⟩ = 0.97 in ωB97M-V)": {"ωB97M-V": 32.9, "PBE0-D3(BJ)": 32.9, "r²SCAN-D4": 34.3, "ωB97M(2)": 30.9}}, "starts_relaxed": {"by the learned potential": 66, "by DFT, until clearly higher": 6}, "in_PBE0-D3(BJ)": {"bonds_to_the_centre": [{"ligand": "H", "count": 1, "distances_Å": {"Mo–H": 1.68}, "bond_order": 0.8, "relaxed_force_constant_N_per_m": 209, "ligand's_intrinsic_charge_e": -0.15}, {"ligand": "Cl", "count": 2, "distances_Å": {"Mo–Cl": 2.304}, "bond_order": 0.82, "relaxed_force_constant_N_per_m": 195, "ligand's_intrinsic_charge_e": -0.42}, {"ligand": "Cl", "count": 1, "distances_Å": {"Mo–Cl": 2.337}, "bond_order": 0.79, "relaxed_force_constant_N_per_m": 186, "ligand's_intrinsic_charge_e": -0.42}, {"ligand": "NCMe", "count": 2, "distances_Å": {"Mo–N": 2.167}, "bond_order": 0.38, "relaxed_force_constant_N_per_m": 108, "ligand's_intrinsic_charge_e": 0.16}], "angles_degrees": {"Cl–Mo–Cl": [92, 109], "Cl–Mo–H": [100, 138], "Cl–Mo–N": [80, 81, 84, 171], "H–Mo–N": [72], "N–Mo–N": [98]}, "centre's_charge_e": {"intrinsic": 1.08, "Bader": 1.9}, "centre's_intrinsic_spin_population": 1.8, "dipole_moment_D": 10.88, "highest_filled_level_eV": -5.81, "orbital_gap_eV": 3.49, "zero_point_energy_kJ_per_mol": 277.3, "entropy_at_298_K_J_per_mol_K": 543, "strongest_harmonic_infrared_bands_[cm⁻¹,km/mol]": [[353, 144], [382, 82], [668, 32], [1458, 50], [1913, 126]], "atoms_Å": "Mo 0.000 0.000 0.000; H -0.087 0.244 -1.660; Cl 2.273 0.197 0.319; Cl -0.363 2.150 0.744; Cl -0.861 -1.501 1.571; C -4.615 0.388 -1.023; C -3.208 0.198 -0.770; N -2.094 0.062 -0.554; H -4.818 0.320 -2.092; H -5.191 -0.374 -0.497; H -4.915 1.373 -0.664; C 1.401 -4.072 -1.989; C 0.895 -2.842 -1.430; N 0.511 -1.866 -0.974; H 1.095 -4.165 -3.032; H 2.490 -4.071 -1.935; H 1.016 -4.920 -1.423"}}, {"species": "SiH3Cl", "name": "chlorosilane", "formula": "H3ClSi", "spin": "singlet", "starts_relaxed": {"by the learned potential": 16, "by DFT, until clearly higher": 3}, "in_PBE0-D3(BJ)": {"bonds_to_the_centre": [{"ligand": "H", "count": 3, "distances_Å": {"Si–H": 1.48}, "bond_order": 0.94, "relaxed_force_constant_N_per_m": 290, "ligand's_intrinsic_charge_e": -0.12}, {"ligand": "Cl", "count": 1, "distances_Å": {"Si–Cl": 2.055}, "bond_order": 0.91, "relaxed_force_constant_N_per_m": 284, "ligand's_intrinsic_charge_e": -0.34}], "angles_degrees": {"Cl–Si–H": [108], "H–Si–H": [110]}, "centre's_charge_e": {"intrinsic": 0.7, "Bader": 2.76}, "dipole_moment_D": 1.29, "highest_filled_level_eV": -9.04, "orbital_gap_eV": 8.58, "zero_point_energy_kJ_per_mol": 68.4, "entropy_at_298_K_J_per_mol_K": 251, "strongest_harmonic_infrared_bands_[cm⁻¹,km/mol]": [[548, 68], [654, 44], [940, 341], [2242, 52], [2255, 182]], "atoms_Å": "Si 0.000 0.000 0.000; H 1.077 -0.801 -0.624; H 0.398 1.422 0.091; H -0.330 -0.532 1.341; Cl -1.676 -0.131 -1.182"}}], "run_times": ["search over shapes, conformers and spins, with the learned potential OrbMol-v2, 4 runs (5 to 17 atoms): 10 to 168 s each on 4 vCPUs (AMD EPYC).", "PBE0-D3(BJ) relaxations and vibrations, in the DFT code, 2 runs (17 atoms): 2,448 to 3,054 s each on 8 vCPUs (AMD EPYC).", "single points in four functionals, with PBE0's charges and bond orders, in the DFT code, 4 runs (17 atoms): 226 to 536 s each on 8 vCPUs (AMD EPYC).", "PBE0-D3(BJ) relaxations and vibrations, in the DFT code, 2 runs (5 atoms): 10 to 22 s each on 4 vCPUs (AMD EPYC).", "single points in four functionals, with PBE0's charges and bond orders, in the DFT code, 2 runs (5 atoms): 12 s each on 4 vCPUs (AMD EPYC).", "PBE0 single points without and with spin–orbit coupling, in the DFT code, 2 runs (17 atoms): 159 to 235 s each on 8 vCPUs (AMD EPYC).", "CCSD(T) in a triple-zeta basis, and MP2 in a quadruple-zeta one, in the DFT code, 2 runs (17 atoms): 71 to 213 s each on one H200.", "PBE0 single points without and with spin–orbit coupling, in the DFT code, 2 runs (5 atoms): 2 to 4 s each on 4 vCPUs (AMD EPYC).", "CCSD(T) in a triple-zeta basis, and MP2 in a quadruple-zeta one, in the DFT code, 2 runs (5 atoms): 5 to 6 s each on 4 vCPUs (AMD EPYC).", "search for the saddle point, with the learned potential OrbMol-v2 (22 atoms): 545 s on 4 vCPUs (AMD EPYC).", "PBE0-D3(BJ) saddle search and vibrations, in the DFT code (22 atoms): 2,479 s on 16 vCPUs (AMD EPYC).", "ωB97M-V saddle search, relaxations and vibrations, in the DFT code (22 atoms): 2,486 s on 16 vCPUs (AMD EPYC)."]}